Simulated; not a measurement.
{"formula": "BaLaAuS3", "space_group": "Cmcm", "property": "effective masses", "method": {"name": "r²SCAN+rVV10 without spin–orbit coupling or phonons, as the bare bands' conductivity masses, averaged over each edge's carriers at 300 K", "program": "The DFT code and BoltzTraP2 26.3.1", "known_error": "In our tests against HSE06 with spin–orbit coupling, r²SCAN's mean masses were 8% off for the electrons of 12 semiconductors and 13% off for the holes of nine, which were mostly too light."}, "notes": ["A carrier's mass is the harmonic mean over directions.", "The distance to the next band is the least at one k-point, among the states within 0.1 eV of the edge.", "Spin–orbit coupling on its heavy atoms can change the masses markedly.", "Coordinates of k are in the reciprocal axes of the conventional cell.", "The remaining notes are on the crystal's structure and ground state.", "The gap in r²SCAN+rVV10 is typically 20 to 30% too narrow, by our tests."], "structure": {"cell": {"a": 4.206, "b": 13.653, "c": 10.687}, "sites": [["Ba", "4c", 0, 0.2531, 0.25], ["La", "4a", 0, 0, 0], ["Au", "4c", 0, 0.5342, 0.25], ["S", "4c", 0, 0.9215, 0.25], ["S", "8f", 0, 0.3591, 0.5608]], "relaxed_in": "r²SCAN+rVV10", "starting_structure": "a calculated one, made by putting other elements into a structure from the Materials Project or the Crystallography Open Database and relaxing it with the learned potential PET-OMat"}, "values": {"electron_mass_mₑ": 1.1, "electron_masses_by_direction_mₑ": {"along a": 0.68, "along c": 1.4, "along b": 1.6}, "electron_density_of_states_mass_mₑ": 1.2, "effective_density_of_conduction_states_at_300_K_per_cm3": 3.3e+19, "conduction_bottom_at": "zone-boundary point k = (0, 1, 0)", "distance_to_the_next_conduction_band_eV": 0.12, "hole_mass_mₑ": 0.95, "hole_masses_by_direction_mₑ": {"along a": 0.52, "along c": 1.5, "along b": 1.7}, "hole_density_of_states_mass_mₑ": 0.99, "effective_density_of_valence_states_at_300_K_per_cm3": 2.5e+19, "valence_top_at": "Γ", "distance_to_the_next_valence_band_eV": 0.07}, "ground_state": {"method": "r²SCAN+rVV10", "program": "dft", "energy_above_hull_meV_per_atom": 27, "magnetic_order": "none"}, "run_times": {"this_property": ["r²SCAN+rVV10 single point with band energies, 6 runs (12 atoms, 48 k-points): from 7 s (bands at 42 k-points) to 23 s (bands at 320 k-points) on 16 vCPUs (AMD EPYC), summing to 88 s.", "BoltzTraP2, band interpolation and Boltzmann transport (12 atoms, 7 bands, 468 irreducible k-points): 10 s on 4 vCPUs (AMD EPYC).", "Together these used 24 vCPU-minutes."]}}